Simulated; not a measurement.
{"formula": "La3Ru2Ga3", "space_group": "C2/m", "property": "orbital make-up of the electronic states", "method": {"name": "r²SCAN, with Löwdin's projections of the states", "program": "our DFT code", "known_error": "In our tests on 61 crystals, our DFT code and VASP agreed within 0.05 eV on a centre and 1 point on a share nine times in ten, but another choice of orbitals often changes a share by 10 to 60% of itself, and typically moves a centre by 0.1 eV, or by 0.3 for an early metal's d and 0.7 for a metal's p."}, "notes": ["Our DFT code projects the states on free atoms' orbitals, made orthogonal by Löwdin's method, and our own script averages over energy, so counts and shares are approximate.", "A shell's centre is the mean energy of the middle 80% of its filled states, over all its element's atoms, and its marks are the means around their 10% and 90% points. Its count includes its share of the bonds, so a formally empty shell has one too.", "Energies are from the Fermi level, and states are counted down to −12 eV, or −17 for La 5d, Ga 4s and Ga 4p. A shell may have gaps between its marks, so its centre is a mean and needn't be a level. Weight in a distant band can pull a mark far out, and the centre too.", "Densities of states are of both spins, and are converged to about 5%, except beside narrow peaks and in dips. Those at the Fermi level are averaged over about 0.1 eV, so beside a steep edge they take in its tail.", "The rest of the states lies in shells that aren't named, such as most elements' outer s, or in no orbital, as between the atoms. Most metals' empty p shells aren't projected on, so their neighbours' counts and shares take in part of that weight.", "The d shell of La is wide enough to take in part of the neighbours' states, so its weight in the filled states and at the Fermi level can be too high.", "The f shell of La is empty in the free atom, so its count is mixed in from other states, and its weight in the filled states and at the Fermi level depends much on the projection."], "structure": {"cell": {"a": 16.152, "b": 4.598, "c": 5.099, "beta": 97.88}, "sites": [["La", "2a", 0, 0, 0], ["La", "4i", 0.1622, 0, 0.5634], ["Ru", "4i", 0.2071, 0, 0.0851], ["Ga", "2d", 0, 0.5, 0.5], ["Ga", "4i", 0.3578, 0, 0.949]], "relaxed_in": "r²SCAN", "starting_structure": "a calculated one from the Open Quantum Materials Database"}, "values": {"filled_shells": {"La 5d": {"electrons_per_atom": 2.1, "centre_eV": -2.13, "lower_mark_eV": -5.6, "upper_mark_eV": -0.4}, "La 4f": {"electrons_per_atom": 0.2, "centre_eV": -1.33, "lower_mark_eV": -3.2, "upper_mark_eV": -0.3}, "Ru 4d": {"electrons_per_atom": 7.4, "centre_eV": -2.11, "lower_mark_eV": -3.6, "upper_mark_eV": -0.6}, "Ga 4s": {"electrons_per_atom": 1.2, "centre_eV": -6.08, "lower_mark_eV": -7.1, "upper_mark_eV": -3.1}, "Ga 4p": {"electrons_per_atom": 2.0, "centre_eV": -1.82, "lower_mark_eV": -4.6, "upper_mark_eV": -0.4}}, "states_at_the_fermi_level_per_eV_per_atom": 0.53, "mean_states_per_eV_per_atom_in_ranges_from_the_fermi_level": {"−1.5 to 0 eV": 0.89, "−0.3 to 0 eV": 0.66, "0 to 0.3 eV": 0.5, "0 to 1.5 eV": 0.59}, "shares_at_the_fermi_level_percent": {"Ga 4p": 28, "Ru 4d": 28, "La 5d": 27, "La 4f": 6, "Ga 4s": 3, "the rest": 8}, "states_at_the_fermi_level_per_eV_per_atom_of_its_element": {"La 5d": 0.38, "La 4f": 0.078, "Ru 4d": 0.58, "Ga 4s": 0.039, "Ga 4p": 0.4}}, "ground_state": {"method": "r²SCAN", "program": "our DFT code", "energy_above_hull_meV_per_atom": 67, "magnetic_order": "none"}, "notes_on_the_results": {"notes": ["Within 1.5 eV of the Fermi level the density of states, per eV and atom and averaged over about 0.1 eV, is highest (1.09) at −0.60 eV. Within 1.5 eV of the Fermi level it is lowest (0.41) at +0.45 eV."]}, "run_times": {"this_property": ["Our DFT code, r²SCAN single point with density of states (8 atoms, 448 k-points, 2,925-point k-mesh for the density of states): 61 s on 16 vCPUs (AMD EPYC)."]}}